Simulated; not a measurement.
{"what": "Modifying a surface, as before an etch: Se replaced by O, on a monolayer of WSe₂", "coverage": "12 exchanges in the cell, which is 8.0 per nm², or 3/4 for each (1×1) cell of the unreconstructed face", "series": "The coverage changes, through 1, 4, 8, 12 and 16 in the cell.", "method": "Plane-wave PAW DFT in our DFT code, with a smooth cutoff centred on 570 eV, a Γ-centred 3×3 mesh, a dipole correction, and Gaussian smearing of 0.02 eV, extrapolated to zero. Slabs and gases were relaxed in r²SCAN+rVV10. RPBE, rev-vdW-DF2 and HSE06 are single points on the r²SCAN+rVV10 structures and lattice, and of those only rev-vdW-DF2 has dispersion. The cell keeps the untreated lattice, so a modified layer can be strained. Energies have no zero-point, thermal or spin–orbit terms, and none is a barrier. Each slab's energy had a search for lower electronic states, spin-polarised ones included (a lighter one in HSE06). Each gas is the lowest of a few shapes, in each functional's own lowest spin, which needn't be the measured ground state.", "starting_surface": "W₁₆Se₃₂, over 150.9 Å². The sheet has the bulk crystal's lattice, and its lowest plane of atoms is held.", "search": "Basin hopping with short anneals, on the learned potential PET-MAD-S (1.6), which has no spin, tried 17,162 structures, with the added atoms on the surface, in its bonds and beneath it. The lowest structures on like materials were also tried here, first on a learned potential. The surface's own atoms could move, but none was added or lost beyond the exchange, which fixes only the net composition. A structure didn't count if a molecule had come off, if two like added atoms had bonded, if one lay among the held atoms, or if it stood over 6 Å above the starting top. DFT calculated 17 of them and relaxed 16, with PET-MAD-S choosing the optimiser's steps. The lowest in this cell needn't be the real surface's form, nor one that it can reach.", "known_errors": "This surface's values haven't been checked against measurements. On elemental metals, r²SCAN+rVV10 overbound 14 measured adatoms by a mean 12% of their bonds (0.41 eV), and RPBE erred by 5%. Against nine measured enthalpies of reactions among main-group gases, the bare electronic energies were off by a mean 2% (0.16 eV) in r²SCAN+rVV10, 8% in RPBE, 5% in rev-vdW-DF2 and 2% in HSE06. Against four of tungsten's fluorides, which also lack spin–orbit coupling, r²SCAN+rVV10 overbound by a mean 7% (0.9 eV). Removal energies haven't been checked against measurements, and aren't etch rates. They can jump by several eV between coverages, with how well the hole heals. Of about 1,600 whose remaining atoms another calculation also reached, a fifth were over 10% lower with the rest in its lowest known form. RPBE's removal energies can be far below the others'. In one test each on Si, TiN and HfO₂, relaxing the slabs in RPBE at its own volume raised them by 1, 5 and 19% (up to 0.65 eV), which closed under a fifth of that difference. A second search, twice as hard and from another seed, ended over 0.05 eV a cell above or below the first in 3 of 78 plain overlayers, and in 33 of 76 rebuilt layers. Those 33 differed by a median 3% of the mean reaction energy (0.04 eV), and four by over 10%. On the same structures and one k-point, VASP differed from our DFT code by a mean 0.7% in both 173 reaction energies (0.01 eV) and 100 removal energies (0.03 eV).", "lowest_structure_in_r²SCAN+rVV10": "The added atoms lie on the surface, and break none of its back bonds.", "reaction_energies_eV (negative is downhill)": [{"reaction": "Se(surface) + H₂O(g) → O(surface) + H₂Se(g)", "mean_from_the_starting_surface": {"r²SCAN+rVV10": 1.74, "RPBE": 1.4, "rev-vdW-DF2": 1.61, "HSE06": 1.98}, "methods_on_its_sign": "they agree", "mean_from_8_to_12_in_the_cell": {"r²SCAN+rVV10": 2.13, "RPBE": 1.75, "rev-vdW-DF2": 1.95, "HSE06": 2.34}}, {"reaction": "Se(surface) + 1/2 O₂(g) → O(surface) + 1/2 Se₂(g)", "mean_from_the_starting_surface": {"r²SCAN+rVV10": -0.32, "RPBE": -0.63, "rev-vdW-DF2": -0.46, "HSE06": -0.11}, "methods_on_its_sign": "they agree"}], "taking_off_an_atom": {"about": "The energy to take one atom of the surface into the gas, alone or with ligands from within 5 Å. PET-MAD-S ranked up to 12 unlike atoms that have enough within that reach, mostly with only their own and the nearest others, and DFT relaxed what the easiest of those left behind. That had no further search, so each value is an upper bound on its reaction's energy in this cell. A lone atom was taken from a modified site. Bonds and moves are net changes, since a like atom can drop into the hole. Only these products were tried.", "from_this_surface": [{"leaves_as": "WO₃(g)", "its_unpaired_electrons_in_r²SCAN+rVV10": 0, "energy_eV": {"r²SCAN+rVV10": 10.46, "RPBE": 8.34, "rev-vdW-DF2": 10.06, "HSE06": 9.6}, "methods_on_the_sign": "they agree", "bonds_cut": {"Se–W": 3, "W–O": 6}, "its_ligands": "It had 3 of its 3 ligands already.", "atoms_tried": 3, "largest_move_of_the_rest_Å": 0.18, "doubts": ["Some of these results are doubtful; see the notes after them."], "notes_on_the_results": {"doubts": ["It has little or no gap in r²SCAN+rVV10, and the mesh was chosen for a slab with one."]}}, {"leaves_as": "SeO₂(g)", "its_unpaired_electrons_in_r²SCAN+rVV10": 0, "energy_eV": {"r²SCAN+rVV10": 11.84, "RPBE": 9.77, "rev-vdW-DF2": 11.13, "HSE06": 11.2}, "methods_on_the_sign": "they agree", "bonds_cut": {"Se–W": 3, "W–O": 6}, "its_ligands": "It had none of its 2 ligands, and took 2 from other atoms.", "atoms_tried": 1, "largest_move_of_the_rest_Å": 0.09}], "from_the_starting_surface": [{"leaves_as": "Se(g)", "its_unpaired_electrons_in_r²SCAN+rVV10": 2, "energy_eV": {"r²SCAN+rVV10": 5.79, "RPBE": 4.7, "rev-vdW-DF2": 5.65, "HSE06": 5.54}, "methods_on_the_sign": "they agree", "bonds_cut": {"Se–W": 3}, "atoms_tried": 1, "largest_move_of_the_rest_Å": 0.08}]}, "the_modified_layer": {"about": "All in r²SCAN+rVV10, as means over each group. For the surface's own atoms, two numbers are the values before and after the modification. Bonds are judged by distance. A back bond joins two of the starting surface's atoms, other than H and terminal groups, and counts as broken once it's 25% longer or another atom has gone into it. ICOHP (more negative for a stronger covalent bond, and not a bond energy) and the bond order ICOBI come from our DFT code's own, still provisional projection, and compare only between bonds of the same elements. Bader's charges are left out where their basins are in doubt. Löwdin's depend on the projection, and show only trends.", "added_atoms": [{"atoms": "12 O, bonded to 3 W", "height_over_those_Å": 1.06, "Bader_charge_e": -1.13, "Löwdin_charge_e": -0.67, "O–W": {"length_Å": 2.152, "range_Å": [2.11, 2.23], "ICOHP_eV": -3.66, "ICOBI": 0.53}}], "lowest_and_highest_added_atom_over_the_starting_top_Å": [-0.6, -0.59], "mean_distance_to_the_nearest_like_added_atom_Å": {"O": 3.15}, "the_surface's_atoms": [{"atoms": "12 W, bonded to 2 O of the added atoms", "rise_Å": 0.02, "Bader_charge_e": [1.18, 1.52], "change_of_Löwdin_charge_e": 0.39, "back_bonds_an_atom": {"before": 6.0, "kept": 4.0, "lost_in_the_exchange": 2.0}, "kept_back_bonds": {"to": "Se", "length_Å": [2.53, 2.56], "ICOHP_eV": [-3.38, -3.32], "ICOBI": [0.654, 0.677]}}, {"atoms": "4 W, bonded to 3 O of the added atoms", "rise_Å": 0.0, "Bader_charge_e": [1.18, 1.7], "change_of_Löwdin_charge_e": 0.55, "back_bonds_an_atom": {"before": 6.0, "kept": 3.0, "lost_in_the_exchange": 3.0}, "kept_back_bonds": {"to": "Se", "length_Å": [2.53, 2.532], "ICOHP_eV": [-3.38, -3.49], "ICOBI": [0.654, 0.723]}}], "broken_back_bonds_in_the_cell": 0}, "levels_eV": {"about": "The edges are the highest filled and lowest empty levels on the mesh, from the vacuum over the top face.", "edges": {"r²SCAN+rVV10": {"before": {"whole_slab": [-5.35, -3.65]}, "after": {"whole_slab": [-5.54, -5.05]}}, "HSE06": {"before": {"whole_slab": [-5.48, -3.44]}, "after": {"whole_slab": [-5.81, -4.94]}}}, "rise_of_the_vacuum_level_over_the_held_atoms'_potential": {"r²SCAN+rVV10": 1.16, "RPBE": 1.12, "rev-vdW-DF2": 1.14, "HSE06": 1.25}}, "other_structures": {"others_that_r²SCAN+rVV10_relaxed_to_within_0.01_to_0.2_eV_a_cell": 8, "some_with_other_sites_or_bonds (which needn't be the next lowest)": [{"r²SCAN+rVV10_energy_above_this_one_eV_a_cell": 0.75, "added_atoms": "12 O bonded to 3 W. Broken bonds of the surface's own: 4. New ones: 4."}]}, "structure": {"about": "Relaxed in r²SCAN+rVV10, in Cartesian Å, and without its 0 deepest atoms.", "cell": [[13.2, 0.0, 0.0], [-6.6, 11.431, 0.0], [0.0, 0.0, 23.0]], "added": ["O 8.19 6.61 4.74", "O 3.24 9.46 4.74", "O 6.62 3.90 4.74", "O 1.67 6.75 4.74", "O 4.89 0.89 4.74", "O -0.06 3.75 4.74", "O 11.57 1.04 4.74", "O -3.28 9.61 4.74", "O 4.99 6.65 4.74", "O 9.94 3.79 4.74", "O 0.04 9.51 4.74", "O 1.69 0.93 4.74"], "others": ["Se 8.25 0.95 5.36", "Se -1.65 6.67 5.36", "Se 6.60 9.53 5.36", "Se 3.30 3.81 5.36", "W 1.65 10.38 3.70", "W 6.60 7.52 3.70", "W -1.65 4.66 3.70", "W 9.98 1.96 3.70", "W 5.03 4.81 3.70", "W 0.08 7.67 3.70", "W 3.30 1.81 3.69", "W -4.87 10.53 3.69", "W -3.37 7.66 3.68", "W 6.53 1.95 3.68", "W 1.58 4.80 3.68", "W 4.88 10.52 3.68", "W 8.24 4.77 3.67", "W 3.28 7.63 3.67", "W -1.66 10.49 3.67", "W -0.01 1.91 3.67", "Se 8.25 0.95 2.00", "Se 8.25 6.67 2.00", "Se 6.60 3.81 2.00", "Se 4.95 6.67 2.00", "Se 9.90 3.81 2.00", "Se 3.30 9.53 2.00", "Se -1.65 6.67 2.00", "Se 0.00 9.53 2.00", "Se 3.30 3.81 2.00", "Se 1.65 6.67 2.00", "Se -3.30 9.53 2.00", "Se 11.55 0.95 2.00", "Se 6.60 9.53 2.00", "Se 4.95 0.95 2.00", "Se 0.00 3.81 2.00", "Se 1.65 0.95 2.00"]}, "run_times": ["r²SCAN+rVV10 relaxation of the starting surface in our DFT code, with other functionals' single points (48 atoms): 1,928 s on 16 vCPUs (AMD EPYC 9755).", "r²SCAN+rVV10 relaxations of a gas in our DFT code, with other functionals' single points, 7 runs (1 to 4 atoms): 143 to 1,272 s each on 8 vCPUs (AMD EPYC, AMD EPYC 9755, Intel Xeon).", "relaxations with the treatment undone, on the learned potential PET-MAD-S (1.6): 40 s on 16 vCPUs (AMD EPYC 9755).", "r²SCAN+rVV10 relaxations of the surfaces that products leave behind, in our DFT code, with other functionals' single points, 2 runs (44 to 47 atoms): 2,193 to 21,021 s each on 16 vCPUs (AMD EPYC 9755).", "HSE06 single points in our DFT code, from r²SCAN+rVV10's states, 2 runs (44 to 47 atoms): 90 to 132 s each on one H100.", "basin hopping on the learned potential PET-MAD-S (1.6), 2 runs (48 atoms): 3,660 to 4,216 s each on 16 vCPUs (AMD EPYC 9755).", "r²SCAN+rVV10 relaxations of a coverage's candidates in our DFT code, with other functionals' single points, 2 runs (48 atoms): 1,859 to 11,316 s each on 16 vCPUs (AMD EPYC 9755).", "relaxations with a learned potential, and not DFT (48 atoms): 1 s on one shared H100."]}